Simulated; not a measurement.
{"formula": "La2PtCu3Ge4", "space_group": "P-4m2", "property": "Bader charges", "method": {"name": "r²SCAN, with Bader's analysis of the density", "program": "our DFT code", "known_error": "In our tests on over 100 crystals, our DFT code's and VASP's mean charges of an element differed by 0.01 e in the median, and by about 0.3 e at most, in perchlorates, where our DFT code's match a calculation with all the electrons."}, "notes": ["Sites are numbered by element in the order of the structure's list, and are given only where an element's atoms differ by 0.05 e or more.", "A Bader charge is not an oxidation state: in a salt it's usually smaller, and in an alloy it also counts how the atoms share the space.", "Our own script averages the atoms' charges, and gives any maximum of the density on a bond between two like atoms of a non-metal or metalloid to those atoms.", "Electrons between the atoms, as in an electride, count as an atom's unless the density has a maximum there.", "The values leave out spin–orbit coupling."], "structure": {"cell": {"a": 4.292, "c": 10.023}, "sites": [["La", "2g", 0, 0.5, 0.2519], ["Pt", "1a", 0, 0, 0], ["Cu", "1b", 0.5, 0.5, 0], ["Cu", "2g", 0, 0.5, 0.6242], ["Ge", "1c", 0.5, 0.5, 0.5], ["Ge", "1d", 0, 0, 0.5], ["Ge", "2g", 0, 0.5, 0.8681]], "relaxed_in": "r²SCAN", "starting_structure": "a calculated one from the Alexandria database"}, "values": {"mean_charges_e": {"La": 1.57, "Pt": -1.1, "Cu": -0.24, "Ge": -0.33}, "charges_of_unlike_sites_e": {"Cu1": -0.07, "Cu2": -0.32, "Ge1": -0.4, "Ge2": -0.39, "Ge3": -0.26}, "mean_basin_volumes_Å3": {"La": 21.3, "Pt": 22.6, "Cu": 14.8, "Ge": 18.8}}, "ground_state": {"method": "r²SCAN", "program": "our DFT code", "energy_above_hull_meV_per_atom": 45, "magnetic_order": "none"}, "run_times": {"this_property": ["Our DFT code, r²SCAN single point with Bader charges (10 atoms, 486 k-points): 56 s on 4 vCPUs (AMD EPYC)."]}}